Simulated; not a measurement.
{"formula": "BaMg2AgGa", "space_group": "I4mm", "property": "orbital make-up of the electronic states", "method": {"name": "r²SCAN, with Löwdin's projections of the states", "program": "our DFT code", "known_error": "In our tests on 61 crystals, our DFT code and VASP agreed within 0.05 eV on a centre and 1 point on a share nine times in ten, but another choice of orbitals often changes a share by 10 to 60% of itself, and typically moves a centre by 0.1 eV, or by 0.3 for an early metal's d and 0.7 for a metal's p."}, "notes": ["Our DFT code projects the states on free atoms' orbitals, made orthogonal by Löwdin's method, and our own script averages over energy, so counts and shares are approximate.", "A shell's centre is the mean energy of the middle 80% of its filled states, over all its element's atoms, and its marks are the means around their 10% and 90% points. Its count includes its share of the bonds, so a formally empty shell has one too.", "Energies are from the Fermi level, and states are counted down to −12 eV, or −17 for Ba 5p, Ga 4s and Ga 4p. A shell may have gaps between its marks, so its centre is a mean and needn't be a level. Weight in a distant band can pull a mark far out, and the centre too.", "Densities of states are of both spins, and are converged to about 5%, except beside narrow peaks and in dips. Those at the Fermi level are averaged over about 0.1 eV, so beside a steep edge they take in its tail.", "The rest of the states lies in shells that aren't named, such as most elements' outer s, or in no orbital, as between the atoms. Most metals' empty p shells aren't projected on, so their neighbours' counts and shares take in part of that weight.", "The empty d shell of Ba is projected on for the shares, and not for the counts.", "The d shell of Ba is wide enough to take in part of the neighbours' states, so its weight at the Fermi level can be too high.", "These states are calculated without spin–orbit coupling, which would split Ba 5p."], "values": {"filled_shells": {"Ba 5p": {"electrons_per_atom": 6.0, "centre_eV": -13.8, "lower_mark_eV": -13.9, "upper_mark_eV": -13.7}, "Ag 4d": {"electrons_per_atom": 9.9, "centre_eV": -5.02, "lower_mark_eV": -5.2, "upper_mark_eV": -4.8}, "Ga 4s": {"electrons_per_atom": 1.7, "centre_eV": -5.89, "lower_mark_eV": -7.0, "upper_mark_eV": -2.4}, "Ga 4p": {"electrons_per_atom": 3.6, "centre_eV": -1.38, "lower_mark_eV": -4.0, "upper_mark_eV": -0.2}}, "states_at_the_fermi_level_per_eV_per_atom": 0.69, "mean_states_per_eV_per_atom_in_ranges_from_the_fermi_level": {"−1.5 to 0 eV": 0.51, "−0.3 to 0 eV": 0.71, "0 to 0.3 eV": 0.54, "0 to 1.5 eV": 0.45}, "shares_at_the_fermi_level_percent": {"Ga 4p": 34, "Ba 5d": 33, "Ga 4s": 1, "Ag 4d": 1, "the rest": 31}, "states_at_the_fermi_level_per_eV_per_atom_of_its_element": {"Ba 5d": 1.14, "Ag 4d": 0.036, "Ga 4s": 0.041, "Ga 4p": 1.17}}, "structure": {"cell": {"a": 4.766, "c": 11.562}, "sites": [["Ba", "2a", 0, 0, 0], ["Mg", "4b", 0, 0.5, 0.2398], ["Ag", "2a", 0, 0, 0.3819], ["Ga", "2a", 0, 0, 0.6138]], "relaxed_in": "r²SCAN", "starting_structure": "a calculated one from the Open Quantum Materials Database"}, "ground_state": {"method": "r²SCAN", "program": "our DFT code", "energy_above_hull_meV_per_atom": 28, "magnetic_order": "none"}, "notes_on_the_results": {"notes": ["Within 1.5 eV of the Fermi level the density of states, per eV and atom and averaged over about 0.1 eV, is highest (0.77) at −0.10 eV. It stays above half of that from −0.93 to +1.33 eV. Within 1.5 eV of the Fermi level it is lowest (0.29) at +1.45 eV."]}, "run_times": {"this_property": ["Our DFT code, r²SCAN single point with density of states, 4 runs (5 atoms, 15×15×15 k-mesh for the density of states, spin-polarised): from 43 s (8×8×8 k-mesh) to 2.0 min (12×12×12 k-mesh) on 16 vCPUs (AMD EPYC), summing to 5.4 min.", "Of these, the runs added for the analysis of the shells (methods run: r²SCAN) used 43 vCPU-minutes.", "Of these, the runs added for the analysis of the Fermi level (methods run: r²SCAN) used 44 vCPU-minutes.", "A calculation may also rest on runs that weren't added for it."]}}